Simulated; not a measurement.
{"formula": "Ca4Al6O12S", "space_group": "I-43m", "property": "quasiparticle band gap", "method": {"name": "G₀W₀ from r²SCAN, without phonons or spin–orbit coupling", "program": "dft", "known_error": "In our tests on 25 oxides such as SnO₂, CaO and LaAlO₃, G₀W₀ from r²SCAN missed 12 measured band gaps by 0.4 eV on average, either way, and lay 0.3 above 13 edges of absorption."}, "notes": ["Excitons absorb light below this gap: by some tens of meV in a covalent semiconductor, by up to several tenths of an eV in an oxide, and by 1 to 4 eV where molecular ions or separate groups, such as NO₂⁻ or VO₄³⁻, hold them.", "The DFT code gives the quasiparticle levels, and our own scripts extrapolate them in plane waves and k-points and interpolate them onto a denser mesh of k-points."], "caution": "Some of these results are doubtful; see the notes after them.", "values": {"band_gap_eV": 6.28, "gap_type": "direct, or nearly so", "valence_top_at": "Γ", "conduction_bottom_at": "Γ", "least_direct_gap_eV": 6.28, "numerical_error_eV": 0.06, "quasiparticle_weight_at_valence_top": 0.79, "quasiparticle_weight_at_conduction_bottom": 0.86, "gap_between_the_same_states_in_r²SCAN_eV": 4.25, "gap_between_the_same_states_with_bare_exchange_eV": 11.2}, "structure": {"cell": {"a": 9.023}, "sites": [["Ca", "8c", 0.1777, 0.1777, 0.1777], ["Al", "12d", 0.25, 0.5, 0], ["O", "24g", 0.1461, 0.1461, 0.4253], ["S", "2a", 0, 0, 0]], "relaxed_in": "r²SCAN", "starting_structure": "a calculated one from the Materials Project"}, "ground_state": {"method": "r²SCAN", "program": "dft", "energy_above_hull_meV_per_atom": 11, "band_gap_eV": 4.25, "magnetic_order": "none"}, "notes_on_the_results": {"notes": ["Other k-points, in another valley or along a flat band, lie so near an edge in energy that whether the gap is direct is too close to tell. Taken at face value, the valence band is 0.01 eV lower at N than at Γ.", "On 16 k-points, with the screening and the empty bands cut off at 100 eV, G₀W₀'s gap is an unconverged 6.12 eV. Extrapolating the mesh, from 8 and 16 points, changes that by −0.02 eV. Extrapolating the basis, by runs with harder PAW files and cutoffs of up to 260 eV on a coarser mesh, and by a remainder that is fitted to higher cutoffs in small cells, changes it by +0.18 eV. The numerical error is about ±0.06 eV, mostly from the basis."]}, "run_times": {"this_property": ["G₀W₀@r²SCAN quasiparticle energies with their ground state, 5 runs (23 atoms): from 13 s (1 k-point, 902 bands, 100 eV screening cutoff) to 92 s (16 k-points, 902 bands, 100 eV screening cutoff) on 4 vCPUs (AMD EPYC), summing to 3.4 min.", "G₀W₀@r²SCAN quasiparticle energies with their ground state (23 atoms, 1 k-point, 3,588 bands, 260 eV screening cutoff): 42 s on 16 vCPUs (AMD EPYC).", "r²SCAN single point with band energies (23 atoms, 3×3×3 k-mesh, bands at 1 k-point): 9 s on 4 vCPUs (AMD EPYC).", "Together these used 25 vCPU-minutes."]}}